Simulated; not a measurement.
{"formula": "Ba(O2)3", "space_group": "C2/c", "property": "Bader charges", "method": {"name": "r²SCAN, with Bader's analysis of the density", "program": "our DFT code", "known_error": "In our tests on over 100 crystals, our DFT code's and VASP's mean charges of an element differed by 0.01 e in the median, and by about 0.3 e at most, in perchlorates, where our DFT code's match a calculation with all the electrons."}, "notes": ["Sites are numbered by element in the order of the structure's list, and are given only where an element's atoms differ by 0.05 e or more.", "A Bader charge is not an oxidation state: in a salt it's usually smaller, and in an alloy it also counts how the atoms share the space.", "Our own script averages the atoms' charges, and gives any maximum of the density on a bond between two like atoms of a non-metal or metalloid to those atoms.", "The remaining notes are on the crystal's structure and ground state.", "Where the moments lie on non-metals, the gap in r²SCAN can be far narrower than a hybrid functional's.", "r²SCAN can choose the wrong magnetic order, or give one to a crystal that really has none."], "caution": "The crystal's structure or ground state is in some doubt; see the notes after the results.", "structure": {"cell": {"a": 9.587, "b": 5.94, "c": 8.001, "beta": 91.49}, "sites": [["Ba", "4e", 0, 0.2202, 0.25], ["O", "8f", 0.0429, 0.4344, 0.9582], ["O", "8f", 0.1601, 0.0601, 0.533], ["O", "8f", 0.2083, 0.1531, 0.6643]], "relaxed_in": "r²SCAN", "starting_structure": "a calculated one from the Materials Project"}, "values": {"mean_charges_e": {"Ba": 1.68, "O": -0.28}, "charges_of_unlike_sites_e": {"O1": -0.38, "O2": -0.25, "O3": -0.21}, "mean_basin_volumes_Å3": {"Ba": 24.6, "O": 14.8}}, "ground_state": {"method": "r²SCAN", "program": "our DFT code", "energy_above_hull_meV_per_atom": 76, "magnetic_order": "ferromagnetic"}, "notes_on_the_results": {"notes": ["The remaining notes are on the crystal's structure and ground state.", "Another structure of this formula, one from the Materials Project in space group Pbca, lies 5 meV per atom below the crystal."]}, "run_times": {"this_property": ["Our DFT code, r²SCAN single point with Bader charges (14 atoms, 180 k-points, spin-polarised): 14 s on 16 vCPUs (AMD EPYC)."]}}